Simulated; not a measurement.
{"material": "ReO₃ on GaN(0001)", "family": "contacts to nitride semiconductors", "design": {"semiconductor": "GaN", "face": "(0001)", "contact": "ReO3"}, "name": "ReO₃ on GaN(0001)", "semiconductor": "GaN", "semiconductor_face": "(0001)", "contact": "ReO3", "contact_structure": "relaxed from COD 1010031", "contact_space_group": "Pm-3m", "spin": "none, so any magnetic order is left out", "terminating_element": null, "segregated_element": null, "method": "Periodic cells of alternating semiconductor and contact, each with two interfaces and its own orientation of the contact, which takes the strain. The learned potential PET-MAD chose each cell's endings and arrangement. Our DFT code then relaxed all but the semiconductor's middle in r²SCAN (PAW, 480 eV). A barrier joins r²SCAN's Fermi level to the bulk's HSE06 band edges through the electrostatic potential in that middle, with spin–orbit coupling in the valence edge. It is the named face's, and the interface energy is the mean of that face's and the opposite one's. The interface energy is against the bulk semiconductor and the strained contact, whose strain energy is the learned potential's, at the chemical potentials given, which are in the middle of any range that is left free, and against the pure element for any added atoms. That with no reservoir has each cell at the potentials that favour it least, of those that the two crystals allow. A relaxation has settled once its forces are under 0.12 eV/Å and the next step promises under 0.03 eV, or once they are under 0.35 eV/Å and two steps have gained under 0.03 eV.", "check_against_measurements": {"summary": "This method failed its comparison with measurements on such contacts. Against published electron barriers of 13 contacts on GaN and AlN, it was 1.16 eV off (root mean square), though studies of n-type and p-type layers differ by more than that among themselves. Within one study, the difference between two contacts was 1.00 eV off, which is worse than the 0.42 eV of predicting none. AlGaN₂, BN, most compounds and interface energies are unchecked. That comparison came before the search was made to favour stoichiometric faces, and a rerun of most of its cases was still worse than predicting none. The calculated gaps of GaN and AlN are 3.15 and 5.61 eV, against a measured 3.43 (Liu et al., MRS Proceedings) and 6.02 (Physical Review B 82, 075208, 2010). So these values are this method's, and aren't known to be a real contact's.", "properties": {}}, "notes": ["on this polar face the barrier is rough, as the potential's slope in the semiconductor's middle is followed in a straight line to the face", "every interface is clean and at 0 K; the search lets the outer 3 to 4 Å of each crystal mix, which for a reactive metal can take up most or all of the contact, as that may be only 11 Å thick", "the search is short and can miss the lowest arrangement, and the barriers have no image lowering or band bending", "the k-mesh is shifted to leave out the zone's centre, so states at a band's very edge aren't sampled; a negative barrier means that the Fermi level lies in the band, and its size is rough", "VASP supplied the band edges' small steps from the k-mesh to the true extrema, and the spin–orbit shift", "in choosing the cells, any more or less N than a stoichiometric face has was priced at whichever end of the semiconductor's range of chemical potentials favours it least", "the search could add or remove outer atoms, so the element that meets the contact needn't be the one that usually ends this face"], "caution": "Some of these results are doubtful; see the notes after them.", "electron_barrier_eV": 0.28, "hole_barrier_eV": 2.88, "hse06_band_gap_eV": 3.15, "interface_energy_J_per_m2": -0.71, "interface_energy_with_no_reservoir_J_per_m2": 1.31, "values_are": "means over the cells", "cells_without_a_result": 0, "barrier_standard_error_eV": 0.19, "barrier_standard_error_is": "from the 0.27 eV by which such a contact's cells usually scatter", "chemical_potentials_against_the_elements_eV": {"Ga": -0.65, "N": -0.65, "Re": -3.53, "O": -1.18}, "cells": [{"contact_face": "(111)", "contact_strains_percent": [4.2, 4.2], "area_angstrom2": 26.4, "formula": "Ga27N24O23Re6", "electron_barrier_eV": 0.36, "hole_barrier_eV": 2.79, "interface_energy_J_per_m2": -1.02, "rough_electron_barrier_at_the_opposite_face_eV": 2.18, "k_mesh": [6, 6, 1], "largest_force_eV_per_angstrom": 0.115, "relaxation_settled": true, "thickest_mixed_layer_angstrom": 1.6, "contact_atoms": 29, "contact_atoms_over_3.6_angstrom_from_the_semiconductors": 15, "structure_from_the_learned_potential": {"lattice_angstrom": [[0.0, 5.523, 0.0], [-4.783, -2.761, 0.0], [-1.423, -0.453, 36.902]], "species": ["Re", "O", "O", "O", "Re", "O", "O", "O", "Ga", "Ga", "O", "N", "Ga", "N", "N", "Ga", "Ga", "N", "N", "N", "Ga", "Ga", "Ga", "N", "N", "N", "Ga", "Ga", "Ga", "N", "N", "N", "Ga", "Ga", "Ga", "N", "N", "N", "Ga", "Ga", "Ga", "N", "N", "N", "Ga", "Ga", "Ga", "N", "N", "N", "Ga", "Ga", "Ga", "N", "N", "N", "Ga", "Ga", "Ga", "O", "O", "O", "Ga", "Re", "O", "O", "O", "O", "Re", "O", "O", "O", "Re", "O", "O", "O", "Re", "O", "O", "O"], "cartesian_positions_angstrom": [[-0.949, -0.939, -14.741], [-1.896, 0.42, -13.757], [-1.904, 3.199, -13.795], [0.568, 4.562, -13.485], [-2.496, 1.819, -12.78], [-0.841, 1.84, -11.871], [-3.006, 0.57, -11.173], [-3.021, -2.432, -11.191], [0.735, 1.833, -11.004], [-2.385, 1.842, -9.901], [-0.41, 1.865, -9.468], [-3.106, 1.844, -8.151], [-1.61, 2.862, -7.353], [-1.601, -0.941, -8.105], [-0.045, 1.841, -8.018], [-3.11, -0.009, -7.496], [-0.024, -0.078, -7.544], [-3.202, 0.006, -5.531], [0.018, -0.002, -5.548], [-1.596, 2.758, -5.443], [0.01, 1.828, -4.871], [-1.589, -0.9, -4.878], [-3.201, 1.836, -4.866], [0.0, 1.841, -2.917], [-1.594, -0.92, -2.917], [-3.188, 1.841, -2.917], [-3.188, 0.0, -2.277], [0.0, 0.0, -2.277], [-1.594, 2.761, -2.277], [-3.188, 0.0, -0.32], [0.0, 0.0, -0.32], [-1.594, 2.761, -0.32], [0.0, 1.841, 0.32], [-1.594, -0.92, 0.32], [-3.188, 1.841, 0.32], [0.0, 1.841, 2.277], [-1.594, -0.92, 2.277], [-3.188, 1.841, 2.277], [-3.188, 0.0, 2.917], [0.0, 0.0, 2.917], [-1.594, 2.761, 2.917], [-3.189, -0.001, 4.87], [-0.001, -0.001, 4.884], [-1.596, 2.761, 4.879], [0.004, 1.846, 5.499], [-1.602, -0.92, 5.503], [-3.186, 1.834, 5.502], [-4.774, -0.91, 7.464], [-3.185, 1.827, 7.47], [-1.612, -0.92, 7.471], [-0.003, 0.002, 8.042], [-1.592, 2.758, 8.078], [-3.193, -0.0, 8.126], [-0.008, 0.001, 9.972], [-1.586, 2.753, 10.034], [-3.196, 0.001, 10.188], [-3.215, 1.894, 10.643], [-1.55, 4.596, 10.639], [-0.026, 1.788, 10.671], [-3.238, 2.596, 12.403], [-1.017, 4.356, 12.442], [-0.503, 1.45, 12.503], [-1.585, 2.762, 13.204], [-4.768, 2.7, 13.825], [-4.056, 1.284, 14.425], [-3.873, -1.604, 14.844], [-1.496, -0.108, 14.842], [-1.592, 2.791, 14.986], [-2.353, 4.112, 16.088], [-3.166, 0.018, 16.986], [-0.772, 4.178, 17.046], [-3.142, 2.784, 17.12], [-3.968, 1.366, 18.098], [-4.794, 2.712, 19.129], [-2.398, 1.317, 19.17], [-4.803, -0.048, 19.034], [-0.754, 1.36, 20.136], [-1.484, 2.765, 21.206], [-3.875, -1.366, 21.036], [-1.477, 0.008, 21.271]]}, "structure_relaxed_in_r2scan": {"lattice_angstrom": [[0.0, 5.523, 0.0], [-4.783, -2.761, 0.0], [-1.217, -0.485, 36.916]], "species": ["Re", "O", "O", "O", "Re", "O", "O", "O", "Ga", "Ga", "O", "N", "Ga", "N", "N", "Ga", "Ga", "N", "N", "N", "Ga", "Ga", "Ga", "N", "N", "N", "Ga", "Ga", "Ga", "N", "N", "N", "Ga", "Ga", "Ga", "N", "N", "N", "Ga", "Ga", "Ga", "N", "N", "N", "Ga", "Ga", "Ga", "N", "N", "N", "Ga", "Ga", "Ga", "N", "N", "N", "Ga", "Ga", "Ga", "O", "O", "O", "Ga", "Re", "O", "O", "O", "O", "Re", "O", "O", "O", "Re", "O", "O", "O", "Re", "O", "O", "O"], "cartesian_positions_angstrom": [[-1.147, -0.924, -14.741], [-2.034, 0.457, -13.724], [-2.039, 3.203, -13.748], [0.407, 4.586, -13.516], [-2.707, 1.836, -12.777], [-1.115, 1.856, -11.684], [-3.218, 0.591, -11.194], [-3.236, -2.424, -11.21], [0.566, 1.849, -11.002], [-2.409, 1.86, -9.97], [-0.434, 1.859, -9.398], [-3.104, 1.851, -8.181], [-1.616, 2.854, -7.362], [-1.589, -0.941, -8.093], [-0.035, 1.839, -7.98], [-3.104, 0.002, -7.517], [-0.01, -0.083, -7.547], [-3.201, 0.007, -5.531], [0.017, -0.005, -5.539], [-1.601, 2.757, -5.439], [0.009, 1.828, -4.881], [-1.592, -0.902, -4.888], [-3.202, 1.834, -4.869], [0.0, 1.841, -2.917], [-1.594, -0.92, -2.917], [-3.188, 1.841, -2.917], [-3.188, 0.0, -2.277], [0.0, 0.0, -2.277], [-1.594, 2.761, -2.277], [-3.188, 0.0, -0.32], [0.0, 0.0, -0.32], [-1.594, 2.761, -0.32], [0.0, 1.841, 0.32], [-1.594, -0.92, 0.32], [-3.188, 1.841, 0.32], [0.0, 1.841, 2.277], [-1.594, -0.92, 2.277], [-3.188, 1.841, 2.277], [-3.188, 0.0, 2.917], [0.0, 0.0, 2.917], [-1.594, 2.761, 2.917], [-3.189, 0.001, 4.87], [-0.001, -0.0, 4.886], [-1.596, 2.762, 4.881], [0.005, 1.848, 5.501], [-1.604, -0.918, 5.505], [-3.187, 1.834, 5.505], [-4.772, -0.908, 7.46], [-3.185, 1.828, 7.468], [-1.613, -0.917, 7.468], [-0.003, 0.004, 8.051], [-1.591, 2.76, 8.084], [-3.193, 0.001, 8.139], [-0.009, 0.005, 9.974], [-1.584, 2.756, 10.029], [-3.197, 0.004, 10.18], [-3.214, 1.898, 10.658], [-1.553, 4.597, 10.658], [-0.027, 1.79, 10.688], [-3.226, 2.605, 12.394], [-1.04, 4.374, 12.445], [-0.5, 1.464, 12.511], [-1.588, 2.781, 13.223], [-4.766, 2.726, 13.848], [-4.054, 1.291, 14.38], [-3.88, -1.585, 14.829], [-1.462, -0.076, 14.864], [-1.586, 2.8, 14.999], [-2.336, 4.107, 16.13], [-3.168, -0.002, 16.968], [-0.781, 4.168, 17.084], [-3.148, 2.785, 17.114], [-3.938, 1.363, 18.112], [-4.743, 2.707, 19.156], [-2.354, 1.312, 19.125], [-4.749, -0.062, 19.077], [-0.735, 1.345, 20.145], [-1.512, 2.744, 21.202], [-3.908, -1.392, 21.13], [-1.507, -0.011, 21.247]]}}, {"contact_face": "(100)", "contact_strains_percent": [4.2, 0.3], "area_angstrom2": 44.0, "formula": "Ga45N40O32Re9", "electron_barrier_eV": 0.19, "hole_barrier_eV": 2.96, "interface_energy_J_per_m2": -0.4, "rough_electron_barrier_at_the_opposite_face_eV": 0.34, "k_mesh": [6, 4, 1], "largest_force_eV_per_angstrom": 0.047, "relaxation_settled": true, "thickest_mixed_layer_angstrom": 0.0, "contact_atoms": 41, "contact_atoms_over_3.6_angstrom_from_the_semiconductors": 22, "structure_from_the_learned_potential": {"lattice_angstrom": [[0.0, 5.523, 0.0], [-7.971, -2.761, 0.0], [1.188, -1.595, 34.66]], "species": ["Re", "Re", "O", "Re", "O", "O", "O", "O", "O", "O", "O", "O", "O", "Ga", "O", "Ga", "Ga", "Ga", "Ga", "N", "N", "N", "N", "N", "Ga", "Ga", "Ga", "Ga", "Ga", "N", "N", "N", "N", "N", "Ga", "Ga", "Ga", "Ga", "Ga", "N", "N", "N", "N", "N", "Ga", "Ga", "Ga", "Ga", "Ga", "N", "N", "N", "N", "N", "Ga", "Ga", "Ga", "Ga", "Ga", "N", "N", "N", "N", "N", "Ga", "Ga", "Ga", "Ga", "Ga", "N", "N", "N", "N", "N", "Ga", "Ga", "Ga", "Ga", "Ga", "N", "N", "N", "N", "N", "Ga", "Ga", "Ga", "Ga", "Ga", "N", "N", "N", "N", "N", "Ga", "Ga", "Ga", "Ga", "Ga", "O", "O", "O", "O", "O", "Re", "Re", "Re", "O", "O", "O", "O", "O", "O", "O", "O", "O", "O", "O", "O", "O", "Re", "Re", "Re", "O", "O", "O"], "cartesian_positions_angstrom": [[-2.785, 3.237, -13.001], [-5.426, 0.525, -12.982], [-1.457, 1.858, -12.956], [-0.13, 0.506, -12.965], [-4.09, 1.863, -13.019], [-1.46, 4.624, -12.866], [-4.135, -0.911, -12.878], [-6.788, -0.862, -12.802], [-6.748, 1.911, -12.857], [-2.757, 3.027, -10.952], [-0.253, 0.339, -10.812], [-5.21, 1.093, -10.773], [-0.04, 3.424, -10.496], [-6.7, 1.946, -10.096], [-3.151, -0.131, -10.406], [-1.612, 4.41, -10.118], [-4.914, -0.851, -10.014], [-3.449, 1.626, -10.044], [-7.436, -0.975, -9.936], [-6.402, 1.874, -8.158], [-3.223, 1.848, -8.149], [-1.573, 4.573, -8.152], [-4.758, -0.883, -8.057], [-7.936, -0.953, -8.062], [-1.586, 2.745, -7.495], [-3.152, -0.01, -7.467], [-4.8, 2.788, -7.462], [-7.99, 2.742, -7.425], [-6.362, 0.028, -7.411], [-6.374, 0.014, -5.488], [-3.174, 0.002, -5.518], [-4.786, 2.761, -5.522], [-0.002, -0.008, -5.497], [-1.598, 2.753, -5.54], [-0.005, 1.842, -4.866], [-4.772, -0.916, -4.866], [-6.374, 1.85, -4.85], [-1.596, 4.591, -4.862], [-3.186, 1.839, -4.87], [0.0, 1.841, -2.917], [-4.783, -0.92, -2.917], [-6.377, 1.841, -2.917], [-1.594, 4.602, -2.917], [-3.188, 1.841, -2.917], [-6.377, 0.0, -2.277], [-3.188, 0.0, -2.277], [-4.783, 2.761, -2.277], [0.0, 0.0, -2.277], [-1.594, 2.761, -2.277], [-6.377, 0.0, -0.32], [-3.188, 0.0, -0.32], [-4.783, 2.761, -0.32], [0.0, 0.0, -0.32], [-1.594, 2.761, -0.32], [0.0, 1.841, 0.32], [-4.783, -0.92, 0.32], [-6.377, 1.841, 0.32], [-1.594, 4.602, 0.32], [-3.188, 1.841, 0.32], [0.0, 1.841, 2.277], [-4.783, -0.92, 2.277], [-6.377, 1.841, 2.277], [-1.594, 4.602, 2.277], [-3.188, 1.841, 2.277], [-6.377, 0.0, 2.917], [-3.188, 0.0, 2.917], [-4.783, 2.761, 2.917], [0.0, 0.0, 2.917], [-1.594, 2.761, 2.917], [-6.37, 0.002, 4.882], [-3.201, -0.004, 4.884], [-4.792, 2.762, 4.883], [0.009, -0.004, 4.884], [-1.595, 2.763, 4.881], [0.009, 1.843, 5.478], [-4.792, -0.929, 5.522], [-6.37, 1.832, 5.522], [-1.596, 4.614, 5.483], [-3.199, 1.843, 5.478], [-3.199, 1.846, 7.439], [-6.362, 1.819, 7.515], [-4.802, -0.942, 7.516], [-1.597, 4.632, 7.459], [-7.965, -0.916, 7.44], [-7.949, 2.784, 8.05], [-1.596, 2.766, 7.982], [-3.216, 0.023, 8.05], [-6.402, -0.027, 8.147], [-4.762, 2.734, 8.147], [-7.957, -2.726, 10.048], [-1.598, 2.832, 9.92], [-3.211, 0.036, 10.048], [-6.448, -0.082, 10.166], [-4.719, 2.679, 10.163], [-0.165, 1.834, 10.759], [-1.599, 4.648, 10.333], [-4.789, -0.962, 10.679], [-3.029, 1.834, 10.758], [-6.378, 1.8, 10.678], [-1.596, 1.587, 12.153], [-6.809, 1.691, 12.431], [-4.352, -1.082, 12.43], [-0.273, 3.022, 14.169], [-0.274, 0.289, 14.2], [-1.596, 1.653, 14.241], [-6.898, 1.663, 14.267], [-4.264, -1.098, 14.267], [-5.579, 3.043, 14.343], [-2.919, 3.024, 14.171], [-2.918, 0.288, 14.189], [-5.581, 0.284, 14.335], [-1.598, 1.658, 16.086], [-6.977, 1.656, 16.118], [-4.178, -1.093, 16.121], [-0.265, 3.038, 17.976], [-5.582, 3.03, 17.938], [-2.922, 0.275, 18.017], [-2.924, 3.036, 17.979], [-0.269, 0.279, 17.991], [-5.582, 0.273, 17.959], [-1.593, 1.66, 17.97], [-6.911, 1.654, 17.982], [-4.25, -1.111, 17.982], [-1.576, 1.71, 19.829], [-6.869, 1.661, 19.868], [-4.312, -1.158, 19.869]]}, "structure_relaxed_in_r2scan": {"lattice_angstrom": [[0.0, 5.523, 0.0], [-7.971, -2.761, 0.0], [1.243, -1.714, 34.638]], "species": ["Re", "Re", "O", "Re", "O", "O", "O", "O", "O", "O", "O", "O", "O", "Ga", "O", "Ga", "Ga", "Ga", "Ga", "N", "N", "N", "N", "N", "Ga", "Ga", "Ga", "Ga", "Ga", "N", "N", "N", "N", "N", "Ga", "Ga", "Ga", "Ga", "Ga", "N", "N", "N", "N", "N", "Ga", "Ga", "Ga", "Ga", "Ga", "N", "N", "N", "N", "N", "Ga", "Ga", "Ga", "Ga", "Ga", "N", "N", "N", "N", "N", "Ga", "Ga", "Ga", "Ga", "Ga", "N", "N", "N", "N", "N", "Ga", "Ga", "Ga", "Ga", "Ga", "N", "N", "N", "N", "N", "Ga", "Ga", "Ga", "Ga", "Ga", "N", "N", "N", "N", "N", "Ga", "Ga", "Ga", "Ga", "Ga", "O", "O", "O", "O", "O", "Re", "Re", "Re", "O", "O", "O", "O", "O", "O", "O", "O", "O", "O", "O", "O", "O", "Re", "Re", "Re", "O", "O", "O"], "cartesian_positions_angstrom": [[-2.838, 3.261, -12.972], [-5.474, 0.556, -12.97], [-1.512, 1.886, -12.899], [-0.183, 0.538, -12.95], [-4.137, 1.897, -12.988], [-1.51, 4.653, -12.783], [-4.194, -0.869, -12.831], [-6.846, -0.84, -12.792], [-6.79, 1.935, -12.836], [-2.872, 3.123, -10.859], [-0.216, 0.31, -10.728], [-5.226, 1.112, -10.712], [-0.087, 3.38, -10.439], [-6.754, 1.891, -10.083], [-3.115, -0.04, -10.36], [-1.626, 4.434, -10.139], [-4.849, -0.838, -10.081], [-3.49, 1.679, -10.016], [-7.404, -0.984, -9.922], [-6.411, 1.865, -8.138], [-3.229, 1.85, -8.11], [-1.576, 4.574, -8.137], [-4.76, -0.892, -8.07], [-7.929, -0.957, -8.04], [-1.585, 2.747, -7.507], [-3.157, -0.014, -7.482], [-4.811, 2.791, -7.464], [-7.996, 2.736, -7.424], [-6.355, 0.021, -7.422], [-6.37, 0.012, -5.486], [-3.174, 0.0, -5.513], [-4.789, 2.762, -5.511], [-0.004, -0.009, -5.484], [-1.596, 2.752, -5.532], [-0.005, 1.841, -4.875], [-4.77, -0.917, -4.874], [-6.375, 1.848, -4.856], [-1.598, 4.589, -4.869], [-3.187, 1.838, -4.88], [0.0, 1.841, -2.917], [-4.783, -0.92, -2.917], [-6.377, 1.841, -2.917], [-1.594, 4.602, -2.917], [-3.188, 1.841, -2.917], [-6.377, 0.0, -2.277], [-3.188, 0.0, -2.277], [-4.783, 2.761, -2.277], [0.0, 0.0, -2.277], [-1.594, 2.761, -2.277], [-6.377, 0.0, -0.32], [-3.188, 0.0, -0.32], [-4.783, 2.761, -0.32], [0.0, 0.0, -0.32], [-1.594, 2.761, -0.32], [0.0, 1.841, 0.32], [-4.783, -0.92, 0.32], [-6.377, 1.841, 0.32], [-1.594, 4.602, 0.32], [-3.188, 1.841, 0.32], [0.0, 1.841, 2.277], [-4.783, -0.92, 2.277], [-6.377, 1.841, 2.277], [-1.594, 4.602, 2.277], [-3.188, 1.841, 2.277], [-6.377, 0.0, 2.917], [-3.188, 0.0, 2.917], [-4.783, 2.761, 2.917], [0.0, 0.0, 2.917], [-1.594, 2.761, 2.917], [-6.37, 0.011, 4.872], [-3.199, 0.009, 4.87], [-4.789, 2.772, 4.872], [0.011, 0.009, 4.871], [-1.594, 2.774, 4.866], [0.006, 1.856, 5.494], [-4.79, -0.918, 5.53], [-6.37, 1.843, 5.53], [-1.594, 4.625, 5.489], [-3.194, 1.856, 5.495], [-3.188, 1.869, 7.439], [-6.366, 1.837, 7.498], [-4.793, -0.925, 7.498], [-1.594, 4.652, 7.433], [-7.971, -0.892, 7.439], [-7.958, 2.801, 8.073], [-1.594, 2.806, 8.033], [-3.201, 0.039, 8.073], [-6.396, -0.014, 8.16], [-4.762, 2.747, 8.16], [-7.954, -2.692, 10.025], [-1.594, 2.898, 9.96], [-3.204, 0.067, 10.026], [-6.427, -0.068, 10.137], [-4.732, 2.691, 10.138], [-0.158, 1.867, 10.782], [-1.593, 4.714, 10.484], [-4.774, -0.945, 10.688], [-3.03, 1.865, 10.78], [-6.387, 1.818, 10.691], [-1.595, 1.463, 12.108], [-6.96, 1.573, 12.367], [-4.213, -1.189, 12.367], [-0.275, 2.923, 14.195], [-0.281, 0.184, 14.221], [-1.598, 1.543, 14.266], [-6.909, 1.548, 14.254], [-4.257, -1.208, 14.253], [-5.58, 2.933, 14.256], [-2.92, 2.914, 14.186], [-2.921, 0.175, 14.22], [-5.584, 0.175, 14.259], [-1.605, 1.567, 16.093], [-6.933, 1.557, 16.108], [-4.229, -1.203, 16.11], [-0.268, 2.951, 17.972], [-5.586, 2.944, 17.965], [-2.928, 0.185, 18.007], [-2.925, 2.948, 17.981], [-0.271, 0.187, 17.986], [-5.586, 0.185, 17.975], [-1.596, 1.575, 17.972], [-6.914, 1.565, 17.97], [-4.258, -1.196, 17.972], [-1.565, 1.626, 19.847], [-6.901, 1.561, 19.877], [-4.302, -1.244, 19.865]]}}], "notes_on_the_results": {"notes": ["at electron barriers under 0.29 eV the Fermi level is inside r²SCAN's own conduction band, whose electrons may hold the barrier up", "in 1 of its 2 cells the two crystals have mixed, so the interface isn't abrupt: the barrier there is that of the mixed layer found, and not of the contact's own crystal and face, and the interface energy includes the heat of that reaction, as far as this thin cell and short search let it go", "the search could add or remove atoms at the chemical potentials given, as if from a reservoir, and the interface energy includes what that gained; had the two crystals been their only source, with pure elements left over, the same cells would give 1.31 J/m², or less if those elements reacted in turn"]}, "run_times": ["structure search with the learned potential PET-MAD, 2 runs (80 to 126 atoms): 410 to 1,002 s each on 16 vCPUs (AMD EPYC).", "r²SCAN relaxation in our DFT code, 2 runs (80 to 126 atoms): 220 to 287 s each on 16 vCPUs (AMD EPYC).", "r²SCAN single point in our DFT code (80 atoms): 161 s on 16 vCPUs (AMD EPYC).", "r²SCAN single point in our DFT code (126 atoms): 153 s on 16 vCPUs (AMD EPYC)."]}